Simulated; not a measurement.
{"formula": "Pd2TiIn", "space_group": "Fm-3m", "property": "relaxed structure and ground state", "method": {"name": "optB86b-vdW", "program": "VASP 6.6.1", "in_general": "The crystal is relaxed with density functional theory in VASP, a plane-wave PAW code, using optB86b-vdW, a nonlocal van der Waals functional, with spin. DFT starts from a learned potential's guess (PET-MAD or PET-OMat) where that lies near the starting structure, and from the starting structure too where the guess goes far. A few collinear magnetic orders are tried wherever a moment survives, and the relaxation keeps the starting symmetry unless such an order lowers it. All this is at 0 K, for perfectly ordered crystals, without zero-point energy, spin–orbit coupling or a Hubbard U. VASP gives the energies, forces and stresses, and our own optimiser moves the atoms and the cell, with the stress corrected for the finite cutoff."}, "values": {"volume_Å3_per_atom": 16.39, "density_g_per_cm3": 9.51, "formation_energy_eV_per_atom": -0.585, "band_gap_eV": 0.0, "magnetic_order": "none"}, "structure": {"cell": {"a": 6.401}, "sites": [["Pd", "8c", 0.25, 0.25, 0.25], ["Ti", "4a", 0, 0, 0], ["In", "4b", 0.5, 0.5, 0.5]], "relaxed_in": "optB86b-vdW", "starting_structure": "a calculated one from the Materials Cloud three-dimensional crystals database, as copied in the data set Massive Atomic Diversity", "before_relaxation": {"space_group": "Fm-3m", "cell": {"a": 6.359}, "sites": [["Pd", "8c", 0.25, 0.25, 0.25], ["Ti", "4a", 0, 0, 0], ["In", "4b", 0.5, 0.5, 0.5]]}}, "notes_on_the_results": {"notes": ["Relaxed Pd₂TiIn: space group Fm-3m, 4 atoms in the primitive cell, 16.39 Å³ per atom, 9.51 g/cm³", "Neighbours: Pd has 4 Ti at 2.77 Å, 4 In at 2.77 Å and 6 Pd at 3.20 Å. Ti has 8 Pd at 2.77 Å and 6 In at 3.20 Å. In has 8 Pd at 2.77 Å and 6 Ti at 3.20 Å.", "Formation energy: −0.585 eV per atom, from fcc Pd (space group Fm-3m, ferromagnetic in optB86b-vdW, unlike the real metal), ω-Ti (space group P6/mmm; optB86b-vdW puts this form 11 meV per atom lower than hcp Ti) and tetragonal In (space group I4/mmm).", "Magnetism: no moments. No lower state came from starting with parallel or opposed spins.", "Band gap (optB86b-vdW): none, so it is a metal. The density of states at the Fermi level, averaged over about 0.1 eV, is 0.91 per eV per atom."]}, "run_times": {"this_calculation": ["VASP, optB86b-vdW single point, 10 runs (light settings): from 25 s (4 atoms, 7×7×7 k-mesh) to 3.4 min (8 atoms, 256 k-points, spin-polarised) on 16 vCPUs, summing to 12 min.", "The learned potential PET-OMat, finite-difference Hessian to precondition DFT's relaxation, 2 runs (4 atoms): 7 s each on 4 vCPUs (Intel Xeon).", "VASP, optB86b-vdW relaxation, 2 runs (4 atoms, 3 steps): 69 s (7×7×7 k-mesh) and 3.0 min (12×12×12 k-mesh) on 16 vCPUs (Intel Xeon).", "VASP, optB86b-vdW single point with band energies (4 atoms, 9×9×9 k-mesh, bands at 72 k-points): 52 s on 16 vCPUs (AMD EPYC).", "Together these used 4.7 vCPU-hours."]}}